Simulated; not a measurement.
{"formula": "Ba2AlSbO6", "space_group": "Fm-3m", "property": "surface energy and band edges", "of": {"face": "(1 0 0)", "termination": "half a plane of Ba2O2, with AlSbO4 at 2.00 Å beneath it as cut"}, "method": {"name": "r²SCAN on a slab, with HSE06 for the band edges that are marked so", "program": "dft", "known_error": "In our tests on ten faces, ionisation energies were on average 0.4 eV off in HSE06 and 0.8 in r²SCAN, and up to 1.1 and 1.7 too low (MgO), and seven faces' affinities 0.3 and 0.4 eV off on average, and up to 0.9 and 1.2; the surface energy is untested."}, "notes": ["The band edges are the crystal's own, and leave out the face's states in the gap.", "The cut leaves half of one plane on each side, and a face that ends in a whole plane can have very different values.", "The cut breaks 37.8 Ba–O (2.82 Å) and 6.3 Al–O (1.97 Å) bonds per nm², for the two new faces together.", "The slab is bare and stoichiometric. A learned potential (PET-OMat) chose its cut and starting positions, from which r²SCAN relaxed it, with its middle held. A reconstruction may have been missed.", "The values leave out spin–orbit coupling.", "The remaining notes are on the crystal's structure and ground state.", "The gap in r²SCAN is typically 20 to 30% too narrow, by our tests."], "structure": {"cell": {"a": 7.971}, "sites": [["Ba", "8c", 0.25, 0.25, 0.25], ["Al", "4a", 0, 0, 0], ["Sb", "4b", 0.5, 0.5, 0.5], ["O", "24e", 0.2477, 0, 0]], "relaxed_in": "r²SCAN", "starting_structure": "a calculated one from the Alexandria database", "slab": {"atoms": 50, "thickness_A": 19.9, "surface_cell": {"a": 5.64, "b": 5.64, "gamma": 90.0}}}, "values": {"surface_energy_J_per_m2": 1.29, "ionisation_energy_eV": 4.49, "electron_affinity_eV": 2.18, "ionisation_energy_hse06_eV": 5.24, "electron_affinity_hse06_eV": 1.98, "gap_at_face_eV": 1.62, "filled_surface_states_above_valence_top_eV": 0.68, "tensile_surface_stress_averaged_over_directions_N_per_m": 3.5, "outer_atoms_move_out_from_slab_middle_A": {"Ba": -0.07, "O": 0.02}}, "ground_state": {"method": "r²SCAN", "program": "dft", "energy_above_hull_meV_per_atom": 14, "magnetic_order": "none"}, "notes_on_the_results": {"notes": ["Another cut of this face gives 1.25 J/m², as the mean of its two sides.", "The remaining notes are on the crystal's structure and ground state.", "Another structure of this formula, one from our own calculations in space group R-3m, lies 9 meV per atom below the crystal."]}, "run_times": {"this_property": ["The learned potential PET-OMat, first guess at the structure, which DFT may not use (10 atoms): 9 s on 4 vCPUs (AMD EPYC).", "The learned potential PET-OMat, screening and relaxations of candidate slabs, 3 runs (at most 128 atoms): from 37 s (1 face) to 5.5 min (8 faces) on 16 vCPUs (AMD EPYC), summing to 8.3 min.", "r²SCAN relaxation in a fixed cell, 8 runs (cell with vacuum): from 10 s (50 atoms, 9 k-points, 6 steps) to 76 s (160 atoms, 3 k-points, 7 steps) on 16 vCPUs (AMD EPYC), summing to 4.6 min.", "r²SCAN single point, 8 runs (cell with vacuum): from 16 s (50 atoms, 25 k-points) to 2.1 min (160 atoms, 8 k-points) on 16 vCPUs (AMD EPYC), summing to 5.3 min.", "r²SCAN single point, 9 runs: from 11 s (10 atoms, 112 k-points) to 53 s (50 atoms, 16 k-points, cell with vacuum) on 4 vCPUs (AMD EPYC), summing to 3.9 min.", "r²SCAN single point with band energies, 4 runs (cell with vacuum): from 35 s (50 atoms, 25 k-points, bands at 17 k-points) to 3.8 min (160 atoms, 8 k-points, bands at 13 k-points) on 16 vCPUs (AMD EPYC), summing to 6.3 min.", "r²SCAN single point with band energies (10 atoms, 4×4×4 k-mesh, bands at 1 k-point): 6 s on 4 vCPUs (AMD EPYC).", "HSE06 single point (10 atoms, 4×4×4 k-mesh): 8 s on 16 vCPUs (AMD EPYC).", "HSE06 single point, 4 runs (cell with vacuum): from 24 s (30 atoms, 9 k-points) to 3.1 min (100 atoms, 3 k-points) on 16 vCPUs (AMD EPYC), summing to 5.3 min.", "Together these used 8.3 vCPU-hours.", "These runs were for 4 cuts of its faces together."]}}